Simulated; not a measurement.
{"formula": "HfCoPdZn", "space_group": "F-43m", "property": "relaxed structure and formation energy", "method": {"name": "r²SCAN", "program": "dft", "known_error": "On magnetic metals in our tests, it missed measured formation enthalpies by 0.08 eV per atom and volumes by 2% on average. Its competing phases and elements may have used any of our builds. Put on one zero, their energies agreed within 0.13 meV per atom in nine of ten, but about one magnetic run in fifty ended in another state."}, "notes": ["A learned potential took the relaxation's first steps, and DFT finished it. No distortion of lower symmetry was looked for, except any that an order of spins or orbitals brings, so the crystal may be unstable against one.", "The values with spin–orbit coupling rest on a further run, with no atom moved and the spins started along c. All the others leave it out.", "The hull is built from a list of measured and predicted phases of these elements, in the same method. Most of those were relaxed by a learned potential and then loosely by DFT, which in a few left the potential's cell as it was.", "In our tests the cohesive energies of 22 transition metals missed by 0.4 eV per atom on average, and a compound carries its elements' errors in proportion.", "The states at the Fermi level are averaged over about 0.1 eV.", "Our list of phases has no other structure of this formula, so none was compared.", "r²SCAN puts the magnetic metals Cr, Fe and Co too low in energy beside many of their compounds, so one that has been made can seem unstable, most of all where that element is among its competing phases. In our tests, the formation energies of CoSb, Co₂P, Zr₂Co, HfCo₂, FeGe, FeSi and Cr₃Si lay about 0.1 to 0.2 eV per atom above measured ones, but those of Pt's alloys with Cr or Fe (CrPt₃, FePt, FePt₃ and Fe₃Pt) lay about as far below.", "r²SCAN can give a metal moments that are too large, or that the real one lacks, and can choose the wrong order."], "caution": "Some of these results are doubtful; see the notes after them.", "values": {"formation_energy_eV_per_atom": -0.457, "energy_above_hull_meV_per_atom": 47, "cohesive_energy_eV_per_atom": 4.62, "band_gap_eV": 0.0, "states_at_fermi_level_per_eV_per_atom": 0.33, "unenhanced_sommerfeld_coefficient_mJ_per_K2_per_mol_of_atoms": 0.79, "density_g_per_cm3": 11.35, "volume_Å3_per_atom": 14.96, "magnetic_order": "antiferromagnetic", "kind_of_order_is_decided_in_this_method": true, "net_moment_μB_per_formula_unit": 0.0, "formation_energy_with_spin_orbit_eV_per_atom": -0.459, "band_gap_with_spin_orbit_eV": 0.0, "states_at_fermi_level_with_spin_orbit_per_eV_per_atom": 0.34, "dimensions_of_bonding": 3, "is_polar": false, "nearest_neighbours_Å": {"Co–Zn": 2.69, "Hf–Co": 2.69, "Hf–Pd": 2.69}, "neighbours": {"Hf": "4 Co at 2.69 Å, 4 Pd at 2.69 Å and 6 Zn at 3.10 Å", "Co": "4 Hf at 2.69 Å, 4 Zn at 2.69 Å and 6 Pd at 3.10 Å", "Pd": "4 Hf at 2.69 Å, 4 Zn at 2.69 Å and 6 Co at 3.10 Å", "Zn": "4 Co at 2.69 Å, 4 Pd at 2.69 Å and 6 Hf at 3.10 Å"}, "lowest_mixture_of_other_formulas": [{"formula": "HfCo", "space_group": "Pm-3m", "share_of_atoms": 0.5, "formation_energy_eV_per_atom": -0.412, "structure_is_from": "the Materials Project"}, {"formula": "PdZn", "space_group": "P4/mmm", "share_of_atoms": 0.5, "formation_energy_eV_per_atom": -0.596, "structure_is_from": "the Materials Project"}], "energy_above_that_mixture_meV_per_atom": 47}, "structure": {"cell": {"a": 6.209}, "sites": [["Hf", "4a", 0, 0, 0], ["Co", "4c", 0.25, 0.25, 0.25], ["Pd", "4d", 0.75, 0.75, 0.75], ["Zn", "4b", 0.5, 0.5, 0.5]], "relaxed_in": "r²SCAN", "before_relaxation": {"source": "a calculated one from the Alexandria database", "space_group": "I-4m2", "cell": {"a": 4.115, "c": 7.055}, "sites": [["Hf", "2a", 0, 0, 0], ["Co", "2c", 0, 0.5, 0.25], ["Pd", "2d", 0, 0.5, 0.75], ["Zn", "2b", 0, 0, 0.5]]}}, "notes_on_the_results": {"notes": ["The crystal's relaxation moved far from the starting structure.", "The crystal's relaxation began in space group I-4m2 with 4 atoms in the primitive cell, and ended within 0.03 Å of the higher symmetry of space group F-43m.", "The formation energy is relative to hcp Hf, ferromagnetic fcc Co (lower in r²SCAN than its usual form), fcc Pd (ferromagnetic in r²SCAN, unlike the real metal; the moments lower that metal by about 10 meV per Pd atom) and hcp Zn."]}, "run_times": {"relaxation_and_ground_state": ["The learned potential PET-OMat, first guess at the structure, which DFT may not use (4 atoms): 8 s on 4 vCPUs (AMD EPYC).", "r²SCAN single point, 19 runs: from 7 s (4 atoms, 144 k-points, spin-polarised) to 49 s (8 atoms, 720 k-points, spin-polarised) on 4 vCPUs, summing to 7.2 min.", "r²SCAN single point, 5 runs (spin-polarised): from 14 s (8 atoms, 500 k-points, light settings) to 31 s (16 atoms, 216 k-points, light settings) on 16 vCPUs (AMD EPYC), summing to 1.7 min.", "r²SCAN relaxation, 2 runs (4 atoms, 9×9×9 k-mesh, spin-polarised, 5 steps): 29 to 30 s each on 4 vCPUs (AMD EPYC).", "r²SCAN relaxation, 7 runs (spin-polarised): from 14 s (4 atoms, 15×15×15 k-mesh, 4 steps) to 35 s (4 atoms, 3,888 k-points, 5 steps) on 16 vCPUs (AMD EPYC), summing to 3.0 min.", "r²SCAN single point with band energies (8 atoms, 720 k-points, bands at 186 k-points, spin-polarised): 24 s on 16 vCPUs (AMD EPYC).", "r²SCAN single point with density of states (8 atoms, 245 k-points, 1,960-point k-mesh for the density of states, spin-polarised): 20 s on 16 vCPUs (AMD EPYC).", "r²SCAN+SOC single point with density of states (8 atoms, 245 k-points, 1,960-point k-mesh for the density of states): 54 s on 16 vCPUs (AMD EPYC).", "Together these used 2.3 vCPU-hours."]}}